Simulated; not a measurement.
{"material": "amorphous SiO₂/largely crystalline HfO₂ with an oxide layer of Th, at 10.9×10¹⁴ cations/cm²", "family": "thinner and thicker dipole layers between amorphous silica and largely crystalline hafnia", "design": {"dopant": "Th", "codopant": null, "share": 50, "cations": 12}, "added_cations_1e14_per_cm2": {"Th": 10.88}, "method": "Learned potentials made this structure. NEP89 quenched the two films, and PET-MAD relaxed them, and then, with every mass set to 25 u, melted the middle of the stack at 5000 K, held it at 3200 K for 4.5 ps, cooled it to 1400 K in 9 ps and then to 100 K, and relaxed it. r²SCAN at 500 eV (PAW, Γ point, dipole correction) then relaxed it for up to 12 steps, towards 0.12 eV/Å. Atoms tagged 0 stayed where the potentials put them, and those tagged 2 moved as one body. The undoped stacks' and crystalline oxides' values were calculated beforehand in the DFT code, with the same PAW files. A threshold shift is the vacuum step of a blank, which is the same stack with a layer of HfO₂, less this stack's. The blank's layer has as many cations as this one. What HSE06 adds to the blank is taken from a blank with eight. No cell was tested for whether bonds still join the silica to the hafnia.", "check_against_measurements": "At this dose the method failed its check. With La, Al and Y, mean shifts from the blank were 0.37 V off, where predicting no shift gives 0.29, though the three came out in the measured order. From the stack with no layer, which wasn't the check's zero, they were 0.20 V off. The measured values were interpolated or scaled from other doses, and the other elements and quantities are unchecked at this one. No measured shift was compared for Th.", "limits": "There is no silicon channel, gate metal or fixed charge, and the layer was put at the interface by hand. The potentials have no explicit long-range electrostatics. PET-MAD's energies favour large dipoles more than r²SCAN's do, so it probably exaggerates differences between layers. The slab's free faces can set its gap. The melt's height is fixed by an assumed volume for each oxide, which the added thickness mostly repeats.", "note": "This is one small glass. Its step scatters from glass to glass by 0.6 to 1.2 V, depending on the layer, so only the mean of many is a prediction. A state's shares are as the DFT code divides it among the atoms, and another division would give other shares.", "zero_of_the_shifts": "The blank only adds HfO₂ to HfO₂, which should shift nothing, yet its vacuum step lies 0.41 ± 0.05 V from that of the stack with no layer, for an unknown cause. So the zero of these shifts is unsure by about that much, and those from the blank were mostly more negative than the measured ones.", "threshold_shift_of_all_cells_V": {"mean": -0.515, "standard_error": 0.069, "cells": 127, "mean_from_the_stack_with_no_layer": -0.105}, "r2SCAN": {"vacuum_step_hafnia_less_silica_eV": -1.619, "slab_gap_eV": 4.068, "highest_filled_state_shares": {"O": 0.94, "Si": 0.03, "Hf": 0.0, "Th": 0.03}, "lowest_empty_state_shares": {"O": 0.42, "Si": 0.0, "Hf": 0.39, "Th": 0.19}, "threshold_shift_V": 0.055, "largest_force_left_eV_per_angstrom": 0.106, "dopants": {"Th": {"effective_coordination_number": 6.0, "oxygen_bond_angstrom": 2.364, "share_of_its_oxygens_on_Si": 0.42, "share_of_its_oxygens_on_Hf": 0.62}}, "Si_O_Si_bridges": 37, "oxygens_on_one_Si": 22, "O_O_bonds": 0}, "structure_from_the_learned_potentials": {"cell_angstrom": [10.5, 10.5, 31.0], "elements": "O O O O O O Si O O O O O Si Si O O Si O O Si O O Si Si O O O Si O Si Si O O O O O Si O O O Si O O Si Si Si O Si Si Si Si Si O O Si Si O O O O O Si O O Si O O O O O O O Hf O Hf Hf O Hf Hf Hf O Hf O O O O O O O Hf Hf O Hf Hf O O O O Hf O O O Hf O O O O Hf O O O O O Hf O O O Hf Hf Hf O Hf O O O Hf Hf O O O O O O O O O O Hf Hf O O O Hf O O O O Th O O Th Th Th O Th O O O O O O O Th O O O Th Th O Th Th Th Th O O O O O O O", "tags": "110111010000111101000011111101010110011010100010111110011111100110000001211121212222122121212111212211212112111221112111122221221122122221211122111111111111111111111111111111111111", "positions_angstrom": [[5.674, 4.764, 13.994], [3.203, 5.663, 13.046], [5.738, 10.232, 6.131], [4.899, 9.561, 12.455], [9.851, 9.296, 13.316], [4.881, 2.047, 10.041], [6.43, 6.566, 7.359], [9.088, 3.491, 12.103], [1.25, 0.537, 7.244], [0.655, 1.933, 5.124], [3.642, 8.702, 6.569], [6.142, 5.999, 8.881], [7.287, 0.542, 14.666], [4.988, 6.596, 9.839], [10.072, 1.332, 8.92], [3.289, 0.195, 10.808], [0.728, 7.141, 7.76], [2.281, 1.946, 9.24], [9.621, 7.134, 5.213], [8.644, 1.46, 8.098], [10.139, 5.967, 7.517], [3.02, 0.403, 5.451], [10.221, 4.382, 16.125], [8.916, 9.329, 11.944], [5.63, 7.215, 13.329], [2.807, 0.21, 13.667], [7.447, 8.796, 12.456], [7.813, 4.884, 17.838], [0.461, 9.756, 5.018], [1.607, 5.76, 12.948], [0.999, 1.764, 8.281], [1.116, 4.25, 12.517], [2.16, 6.698, 7.108], [0.781, 7.134, 9.388], [4.701, 1.616, 12.69], [4.944, 6.432, 6.645], [1.363, 0.512, 5.627], [7.76, 2.349, 9.098], [8.717, 0.156, 11.09], [7.773, 0.113, 7.872], [3.688, 1.116, 9.467], [8.379, 9.39, 5.702], [7.349, 1.021, 13.163], [7.14, 9.61, 6.759], [4.124, 10.233, 6.508], [3.674, 7.267, 7.28], [5.469, 1.104, 17.848], [10.28, 2.947, 6.108], [10.382, 3.368, 13.094], [5.914, 8.358, 12.22], [10.308, 6.881, 10.652], [8.233, 4.784, 11.545], [1.138, 3.907, 16.804], [0.056, 8.493, 7.165], [9.87, 8.713, 5.712], [3.805, 0.258, 12.367], [9.254, 5.604, 10.562], [4.293, 5.397, 10.63], [10.202, 5.956, 16.53], [10.011, 3.991, 14.571], [6.804, 4.056, 11.264], [9.252, 5.818, 6.161], [8.962, 2.128, 6.646], [5.701, 7.705, 10.775], [6.65, 6.026, 13.756], [9.746, 4.379, 5.517], [3.961, 7.389, 8.875], [6.796, 8.162, 7.422], [7.65, 5.815, 6.567], [4.055, 0.388, 8.002], [0.745, 3.134, 7.424], [9.444, 8.194, 10.917], [5.135, 6.652, 24.452], [4.772, 4.183, 21.896], [6.452, 8.076, 16.134], [6.728, 8.516, 21.804], [5.134, 2.768, 25.925], [5.087, 0.005, 19.495], [3.385, 4.064, 25.555], [1.339, 2.185, 18.175], [1.635, 2.768, 25.927], [6.886, 9.315, 25.552], [10.385, 0.285, 24.166], [6.885, 2.814, 23.97], [6.775, 10.428, 20.829], [5.137, 8.02, 25.923], [5.135, 10.46, 25.977], [1.232, 6.205, 14.461], [3.383, 2.813, 23.97], [4.831, 3.448, 18.526], [3.385, 9.314, 25.552], [10.261, 7.695, 19.384], [6.883, 4.064, 25.555], [9.438, 0.094, 20.498], [0.31, 3.451, 19.42], [2.077, 7.261, 17.711], [3.385, 0.286, 24.163], [8.82, 5.61, 18.886], [8.633, 6.65, 24.453], [10.388, 8.064, 23.966], [4.807, 8.905, 21.066], [8.818, 1.367, 22.252], [10.385, 9.312, 25.554], [1.898, 1.33, 22.341], [3.386, 5.536, 24.166], [5.225, 6.688, 22.337], [5.1, 1.416, 22.436], [1.634, 6.65, 24.45], [8.741, 9.828, 18.785], [3.587, 9.282, 18.611], [7.783, 3.84, 21.484], [8.635, 8.019, 25.924], [8.634, 10.461, 25.982], [6.915, 1.941, 21.558], [0.735, 9.308, 21.198], [6.264, 8.703, 18.079], [10.386, 2.812, 23.973], [6.503, 5.371, 21.355], [10.232, 7.506, 21.706], [3.257, 5.591, 21.869], [8.704, 0.288, 15.411], [5.136, 1.401, 24.452], [3.386, 8.063, 23.968], [1.635, 5.21, 25.978], [5.134, 5.21, 25.979], [8.231, 7.751, 18.65], [1.635, 1.4, 24.454], [8.636, 2.769, 25.927], [6.911, 7.239, 20.264], [2.093, 3.994, 21.745], [8.631, 5.21, 25.981], [6.884, 5.536, 24.165], [1.726, 6.981, 22.414], [6.888, 8.065, 23.967], [1.634, 8.018, 25.922], [6.887, 0.288, 24.164], [1.636, 10.459, 25.98], [3.522, 2.43, 21.485], [10.384, 4.064, 25.557], [4.494, 3.264, 16.535], [8.725, 8.973, 21.513], [8.396, 6.641, 22.352], [8.637, 1.401, 24.456], [10.383, 5.536, 24.167], [4.7, 7.09, 16.181], [6.632, 1.758, 15.551], [5.448, 2.214, 20.138], [9.802, 7.508, 14.909], [10.256, 1.605, 16.936], [2.829, 6.375, 20.129], [10.205, 3.489, 21.566], [7.107, 1.669, 11.037], [0.879, 5.668, 18.84], [8.511, 8.177, 16.685], [2.775, 9.589, 22.005], [3.365, 3.244, 14.282], [3.626, 5.104, 17.818], [0.801, 6.733, 11.944], [5.473, 5.131, 19.66], [8.8, 3.93, 16.836], [10.492, 5.59, 21.028], [6.912, 6.211, 17.503], [1.407, 9.261, 18.125], [6.901, 3.583, 18.174], [7.482, 6.676, 14.979], [8.462, 1.784, 19.803], [3.515, 5.142, 15.527], [4.391, 3.868, 12.158], [0.261, 1.847, 13.229], [0.519, 0.506, 14.907], [8.032, 1.502, 17.545], [4.465, 7.05, 18.621], [4.298, 1.438, 15.396], [7.924, 5.832, 12.75], [6.27, 9.778, 15.06], [0.661, 0.685, 19.354], [3.013, 2.842, 19.299], [3.446, 0.569, 20.492], [0.622, 9.009, 15.928], [2.303, 0.896, 16.726]]}, "structure_after_r2SCAN": {"cell_angstrom": [10.5, 10.5, 31.0], "elements": "O O O O O O Si O O O O O Si Si O O Si O O Si O O Si Si O O O Si O Si Si O O O O O Si O O O Si O O Si Si Si O Si Si Si Si Si O O Si Si O O O O O Si O O Si O O O O O O O Hf O Hf Hf O Hf Hf Hf O Hf O O O O O O O Hf Hf O Hf Hf O O O O Hf O O O Hf O O O O Hf O O O O O Hf O O O Hf Hf Hf O Hf O O O Hf Hf O O O O O O O O O O Hf Hf O O O Hf O O O O Th O O Th Th Th O Th O O O O O O O Th O O O Th Th O Th Th Th Th O O O O O O O", "tags": "110111010000111101000011111101010110011010100010111110011111100110000001211121212222122121212111212211212112111221112111122221221122122221211122111111111111111111111111111111111111", "positions_angstrom": [[5.573, 4.705, 13.788], [3.074, 5.714, 12.935], [5.738, 10.232, 6.131], [4.818, 9.517, 12.405], [9.814, 9.342, 13.136], [4.811, 2.064, 10.017], [6.43, 6.566, 7.359], [8.977, 3.516, 11.955], [1.25, 0.537, 7.244], [0.655, 1.933, 5.124], [3.642, 8.702, 6.569], [6.142, 5.999, 8.881], [7.175, 0.5, 14.561], [4.95, 6.539, 9.829], [10.074, 1.33, 8.916], [3.247, 0.161, 10.756], [0.728, 7.141, 7.76], [2.266, 1.96, 9.241], [9.621, 7.134, 5.213], [8.644, 1.46, 8.098], [10.139, 5.967, 7.517], [3.02, 0.403, 5.451], [10.028, 4.38, 15.962], [8.817, 9.339, 11.815], [5.596, 7.26, 13.442], [2.673, 0.14, 13.578], [7.4, 8.777, 12.455], [7.592, 4.854, 17.674], [0.461, 9.756, 5.018], [1.478, 5.796, 12.848], [0.999, 1.764, 8.281], [0.996, 4.298, 12.368], [2.16, 6.698, 7.108], [0.767, 7.154, 9.384], [4.594, 1.57, 12.674], [4.944, 6.432, 6.645], [1.363, 0.512, 5.627], [7.757, 2.392, 9.046], [8.552, 0.133, 10.937], [7.773, 0.113, 7.872], [3.652, 1.106, 9.446], [8.379, 9.39, 5.702], [7.275, 1.016, 13.078], [7.14, 9.61, 6.759], [4.124, 10.233, 6.508], [3.674, 7.267, 7.28], [5.097, 1.048, 17.612], [10.28, 2.947, 6.108], [10.278, 3.379, 12.923], [5.859, 8.333, 12.245], [10.196, 6.901, 10.567], [8.119, 4.806, 11.382], [0.952, 3.92, 16.649], [0.056, 8.493, 7.165], [9.87, 8.713, 5.712], [3.724, 0.213, 12.329], [9.176, 5.611, 10.426], [4.172, 5.332, 10.519], [10.002, 5.952, 16.369], [9.865, 3.955, 14.411], [6.698, 4.085, 11.12], [9.252, 5.818, 6.161], [8.962, 2.128, 6.646], [5.657, 7.576, 10.852], [6.576, 5.947, 13.66], [9.746, 4.379, 5.517], [3.961, 7.389, 8.875], [6.796, 8.162, 7.422], [7.65, 5.815, 6.567], [4.055, 0.388, 8.002], [0.745, 3.134, 7.424], [9.29, 8.192, 10.774], [4.81, 6.632, 24.27], [4.474, 4.152, 21.689], [6.25, 7.98, 15.915], [6.483, 8.518, 21.63], [4.81, 2.748, 25.743], [4.833, 0.023, 19.298], [3.06, 4.044, 25.373], [1.144, 2.164, 18.001], [1.31, 2.748, 25.746], [6.562, 9.295, 25.371], [10.06, 0.265, 23.985], [6.56, 2.794, 23.789], [6.544, 10.431, 20.62], [4.813, 8.0, 25.741], [4.81, 10.44, 25.795], [1.083, 6.173, 14.372], [3.058, 2.793, 23.788], [4.619, 3.504, 18.392], [3.06, 9.294, 25.371], [10.024, 7.652, 19.193], [6.558, 4.044, 25.373], [9.205, 0.061, 20.354], [0.1, 3.452, 19.216], [1.838, 7.241, 17.562], [3.06, 0.266, 23.981], [8.579, 5.591, 18.727], [8.308, 6.63, 24.271], [10.064, 8.044, 23.784], [4.557, 8.939, 20.947], [8.499, 1.332, 22.111], [10.061, 9.292, 25.372], [1.59, 1.297, 22.148], [3.062, 5.517, 23.984], [4.924, 6.658, 22.164], [4.786, 1.387, 22.255], [1.31, 6.63, 24.269], [8.541, 9.81, 18.643], [3.308, 9.238, 18.559], [7.478, 3.81, 21.324], [8.311, 7.999, 25.742], [8.31, 10.441, 25.8], [6.608, 1.912, 21.398], [0.477, 9.257, 20.96], [6.028, 8.675, 17.854], [10.061, 2.792, 23.791], [6.257, 5.389, 21.208], [9.954, 7.461, 21.503], [2.965, 5.56, 21.717], [8.591, 0.199, 15.28], [4.812, 1.381, 24.27], [3.062, 8.043, 23.786], [1.31, 5.19, 25.796], [4.81, 5.19, 25.798], [7.988, 7.712, 18.463], [1.31, 1.38, 24.273], [8.312, 2.749, 25.746], [6.623, 7.271, 20.079], [1.796, 3.986, 21.528], [8.307, 5.19, 25.799], [6.559, 5.516, 23.983], [1.402, 6.946, 22.244], [6.564, 8.045, 23.785], [1.31, 7.998, 25.74], [6.563, 0.268, 23.983], [1.311, 10.439, 25.798], [3.208, 2.427, 21.29], [10.059, 4.044, 25.375], [4.445, 3.385, 16.39], [8.474, 8.961, 21.382], [8.046, 6.618, 22.157], [8.312, 1.381, 24.274], [10.058, 5.516, 23.985], [4.474, 7.07, 16.086], [6.554, 1.722, 15.476], [5.227, 2.167, 19.927], [9.639, 7.525, 14.761], [10.067, 1.649, 16.744], [2.611, 6.43, 20.008], [9.847, 3.436, 21.32], [7.015, 1.715, 10.965], [0.717, 5.623, 18.679], [8.298, 8.152, 16.529], [2.535, 9.576, 21.767], [3.172, 3.255, 14.209], [3.342, 5.106, 17.729], [0.612, 6.796, 11.924], [5.276, 5.14, 19.496], [8.6, 3.928, 16.661], [10.19, 5.558, 20.842], [6.676, 6.175, 17.347], [1.1, 9.213, 18.009], [6.718, 3.535, 18.038], [7.414, 6.5, 14.92], [8.357, 1.816, 19.686], [3.262, 5.154, 15.435], [4.213, 3.829, 12.077], [0.196, 1.866, 13.018], [0.41, 0.501, 14.696], [7.923, 1.497, 17.4], [4.259, 7.08, 18.484], [4.188, 1.47, 15.364], [7.814, 5.86, 12.593], [6.125, 9.764, 14.942], [0.434, 0.677, 19.161], [2.793, 2.861, 19.139], [3.188, 0.589, 20.298], [0.454, 9.022, 15.778], [2.119, 0.95, 16.552]]}, "run_times": ["melt and quench of 2 cells with the learned potential PET-MAD, 64 runs (180 atoms): 2,198 to 5,347 s each on 4 vCPUs (AMD EPYC, Intel Xeon).", "r²SCAN relaxation, 127 runs (180 atoms): 214 to 1,680 s each on 16 vCPUs (AMD EPYC, Intel Xeon).", "HSE06 single point, 4 runs (180 atoms): 546 to 1,137 s each on 16 vCPUs (AMD EPYC, Intel Xeon)."]}